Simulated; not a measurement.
{"formula": "Sr3Zn4Sn2", "space_group": "C2/m", "property": "orbital make-up of the electronic states", "method": {"name": "r²SCAN, with Löwdin's projections of the states", "program": "our DFT code", "known_error": "In our tests on 61 crystals, our DFT code and VASP agreed within 0.05 eV on a centre and 1 point on a share nine times in ten, but another choice of orbitals often changes a share by 10 to 60% of itself, and typically moves a centre by 0.1 eV, or by 0.3 for an early metal's d and 0.7 for a metal's p."}, "notes": ["Our DFT code projects the states on free atoms' orbitals, made orthogonal by Löwdin's method, and our own script averages over energy, so counts and shares are approximate.", "A shell's centre is the mean energy of the middle 80% of its filled states, over all its element's atoms, and its marks are the means around their 10% and 90% points. Its count includes its share of the bonds, so a formally empty shell has one too.", "In our tests against measurement (in arXiv:1505.05245 and arXiv:2007.11150), r²SCAN put the d states of Zn and Cd 1.6 to 3.2 eV too high.", "Energies are from the Fermi level, and states are counted down to −17 eV. A shell may have gaps between its marks, so its centre is a mean and needn't be a level. Weight in a distant band can pull a mark far out, and the centre too.", "Densities of states are of both spins, and are converged to about 5%, except beside narrow peaks and in dips. Those at the Fermi level are averaged over about 0.1 eV, so beside a steep edge they take in its tail.", "The rest of the states lies in shells that aren't named, such as most elements' outer s, or in no orbital, as between the atoms. Most metals' empty p shells aren't projected on, so their neighbours' counts and shares take in part of that weight.", "The empty d shell of Sr is projected on for the shares, and not for the counts.", "The d shell of Sr is wide enough to take in part of the neighbours' states, so its weight at the Fermi level can be too high.", "These states are calculated without spin–orbit coupling, which would split Sn 5p."], "values": {"filled_shells": {"Zn 3d": {"electrons_per_atom": 10.0, "centre_eV": -7.43, "lower_mark_eV": -7.8, "upper_mark_eV": -7.1}, "Sn 5s": {"electrons_per_atom": 1.7, "centre_eV": -7.29, "lower_mark_eV": -8.5, "upper_mark_eV": -3.6}, "Sn 5p": {"electrons_per_atom": 4.2, "centre_eV": -1.86, "lower_mark_eV": -4.6, "upper_mark_eV": -0.7}}, "states_at_the_fermi_level_per_eV_per_atom": 0.37, "mean_states_per_eV_per_atom_in_ranges_from_the_fermi_level": {"−1.5 to 0 eV": 0.52, "−0.3 to 0 eV": 0.34, "0 to 0.3 eV": 0.37, "0 to 1.5 eV": 0.45}, "shares_at_the_fermi_level_percent": {"Sr 4d": 47, "Sn 5p": 14, "Sn 5s": 1, "Zn 3d": 1, "the rest": 38}, "states_at_the_fermi_level_per_eV_per_atom_of_its_element": {"Sr 4d": 0.52, "Zn 3d": 0.005, "Sn 5s": 0.011, "Sn 5p": 0.23}}, "structure": {"cell": {"a": 11.823, "b": 4.605, "c": 9.184, "beta": 104.85}, "sites": [["Sr", "2a", 0, 0, 0], ["Sr", "4i", 0.3322, 0, 0.3339], ["Zn", "4i", 0.0512, 0, 0.3947], ["Zn", "4i", 0.276, 0, 0.9507], ["Sn", "4i", 0.3906, 0, 0.7259]], "relaxed_in": "r²SCAN", "starting_structure": "a calculated one from the Alexandria database"}, "ground_state": {"method": "r²SCAN", "program": "our DFT code", "energy_above_hull_meV_per_atom": 40, "magnetic_order": "none"}, "notes_on_the_results": {"notes": ["Within 1.5 eV of the Fermi level the density of states, per eV and atom and averaged over about 0.1 eV, is highest (0.75) at −1.15 eV. It stays above half of that from −2.12 to −0.58 eV, which reaches beyond those 1.5 eV. Within 1.5 eV of the Fermi level it is lowest (0.25) at −0.40 eV."]}, "run_times": {"this_property": ["Our DFT code, r²SCAN single point with density of states, 2 runs (9 atoms, 256 k-points, 1,800-point k-mesh for the density of states): 36 to 50 s each on 16 vCPUs (AMD EPYC).", "Of these, the runs added for the analysis of the shells (methods run: r²SCAN) used 9.6 vCPU-minutes.", "Of these, the runs added for the analysis of the Fermi level (methods run: r²SCAN) used 13 vCPU-minutes.", "A calculation may also rest on runs that weren't added for it."]}}